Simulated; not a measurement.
{"formula": "Fe", "space_group": "Im-3m", "property": "the elastic constants, and the bulk, shear and Young's moduli, in a hybrid", "method": {"name": "small strains in a hybrid, starting from the crystal as relaxed in r²SCAN0", "program": "dft", "run_in": "r²SCAN0", "in_general": "The crystal is strained slightly along each independent direction, in the hybrid that relaxed it and its own magnetic order. Each cell's atoms are relaxed on a coarse k-mesh, and r²SCAN's change of stress on a fine one corrects for that, except in a magnetic or correlated insulator, or where a strain nearly closes r²SCAN's gap. The moduli are Hill's means at 0 K. The DFT code relaxes the crystal and each strained cell's atoms, and gives the stresses. Our own scripts combine them and fit the constants."}, "caution": "Some of these results are doubtful; see the notes after them.", "structure": {"cell": {"a": 2.904}, "sites": [["Fe", "2a", 0, 0, 0]], "relaxed_in": "r²SCAN0", "starting_structure": "a measured one from the Crystallography Open Database"}, "values": {"bulk_modulus_in_GPa": null, "shear_modulus_in_GPa": null, "Young's_modulus_in_GPa": null}, "notes_on_the_results": {"notes": ["There are no reliable elastic constants in r²SCAN0. A strained cell lies 1.7 meV per atom higher than it would if its stress were linear in the strain, so the stresses give no reliable elastic constants. That can happen where a strain lets an open shell's orbitals or spins settle into another state, or where the crystal is near an instability.", "A linear fit to the stresses all the same gives, in GPa, C₁₁ = 189, C₁₂ = 165, C₄₄ = −160 (atoms relaxed under strains of about 2%). By those the crystal would be mechanically unstable. These numbers may be far off, and don't count as results."]}, "run_times": {"this_calculation": ["r²SCAN relaxation in a fixed cell for the elastic constants (1 atom, 32×32×32 k-mesh, spin-polarised, 1 step): 26 s on 4 vCPUs (Intel Xeon).", "r²SCAN relaxation in a fixed cell for the elastic constants, 2 runs (1 atom, 32×32×32 k-mesh, spin-polarised, 1 step): 17 to 33 s each on 16 vCPUs (AMD EPYC).", "r²SCAN0 relaxation in a fixed cell for the elastic constants, 3 runs (1 atom, 16×16×16 k-mesh, spin-polarised, 1 step): 2.0 to 10 min each on 16 vCPUs, summing to 20 min.", "r²SCAN single point for the elastic constants, 8 runs (1 atom, spin-polarised): from 4 s (16×16×16 k-mesh) to 71 s (32×32×32 k-mesh) on 4 vCPUs, summing to 2.6 min.", "r²SCAN0 single point for the elastic constants, 2 runs (1 atom, 18×18×18 k-mesh, spin-polarised): 5.2 to 6.3 min each on 16 vCPUs (AMD EPYC).", "Together these used 8.7 vCPU-hours."]}}